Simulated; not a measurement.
{"formula": "Sc6Fe2Sn", "space_group": "Immm", "property": "orbital make-up of the electronic states", "method": {"name": "r²SCAN, with Löwdin's projections of the states", "program": "our DFT code", "known_error": "In our tests on 61 crystals, our DFT code and VASP agreed within 0.05 eV on a centre and 1 point on a share nine times in ten, but another choice of orbitals often changes a share by 10 to 60% of itself, and typically moves a centre by 0.1 eV, or by 0.3 for an early metal's d and 0.7 for a metal's p."}, "notes": ["Our DFT code projects the states on free atoms' orbitals, made orthogonal by Löwdin's method, and our own script averages over energy, so counts and shares are approximate.", "A shell's centre is the mean energy of the middle 80% of its filled states, over all its element's atoms, and its marks are the means around their 10% and 90% points. Its count includes its share of the bonds, so a formally empty shell has one too.", "Energies are from the Fermi level, and states are counted down to −12 eV, or −17 for Sc 3d, Sn 5s and Sn 5p. A shell may have gaps between its marks, so its centre is a mean and needn't be a level. Weight in a distant band can pull a mark far out, and the centre too.", "Densities of states are of both spins, and are converged to about 5%, except beside narrow peaks and in dips. Those at the Fermi level are averaged over about 0.1 eV, so beside a steep edge they take in its tail.", "The rest of the states lies in shells that aren't named, such as most elements' outer s, or in no orbital, as between the atoms. Most metals' empty p shells aren't projected on, so their neighbours' counts and shares take in part of that weight.", "The d shell of Sc is wide enough to take in part of the neighbours' states, so its weight in the filled states and at the Fermi level can be too high.", "These states are calculated without spin–orbit coupling, which would split Sn 5p.", "The remaining notes are on the crystal's structure and ground state.", "r²SCAN puts the magnetic metals Cr, Fe and Co too low in energy beside many of their compounds, so one that has been made can seem unstable, most of all where that element is among its competing phases.", "r²SCAN can give a metal moments that are too large, or that the real one lacks, and can choose the wrong order."], "structure": {"cell": {"a": 8.899, "b": 8.982, "c": 9.437}, "sites": [["Sc", "8l", 0, 0.2033, 0.1868], ["Sc", "8m", 0.2839, 0, 0.2384], ["Sc", "8n", 0.3114, 0.2835, 0], ["Fe", "4e", 0.1243, 0, 0], ["Fe", "4i", 0, 0, 0.3854], ["Sn", "2b", 0, 0.5, 0.5], ["Sn", "2d", 0.5, 0, 0.5]], "relaxed_in": "r²SCAN", "starting_structure": "a calculated one from the Alexandria database"}, "values": {"filled_shells": {"Sc 3d": {"electrons_per_atom": 1.9, "centre_eV": -1.38, "lower_mark_eV": -3.2, "upper_mark_eV": -0.2}, "Fe 3d": {"electrons_per_atom": 6.9, "centre_eV": -2.24, "lower_mark_eV": -3.5, "upper_mark_eV": -0.8}, "Sn 5s": {"electrons_per_atom": 1.4, "centre_eV": -7.87, "lower_mark_eV": -8.3, "upper_mark_eV": -5.0}, "Sn 5p": {"electrons_per_atom": 3.5, "centre_eV": -2.57, "lower_mark_eV": -4.1, "upper_mark_eV": -1.1}}, "states_at_the_fermi_level_per_eV_per_atom": 0.73, "mean_states_per_eV_per_atom_in_ranges_from_the_fermi_level": {"−1.5 to 0 eV": 0.93, "−0.3 to 0 eV": 0.83, "0 to 0.3 eV": 0.68, "0 to 1.5 eV": 1.28}, "shares_at_the_fermi_level_percent": {"Sc 3d": 65, "Fe 3d": 17, "Sn 5p": 1, "the rest": 17}, "states_at_the_fermi_level_per_eV_per_atom_of_its_element": {"Sc 3d": 0.71, "Fe 3d": 0.54, "Sn 5s": 0.009, "Sn 5p": 0.093}}, "ground_state": {"method": "r²SCAN", "program": "our DFT code", "energy_above_hull_meV_per_atom": 51, "magnetic_order": "ferromagnetic"}, "notes_on_the_results": {"notes": ["Within 1.5 eV of the Fermi level the density of states, per eV and atom and averaged over about 0.1 eV, is highest (1.83) at +1.15 eV. Within 1.5 eV of the Fermi level it is lowest (0.66) at +0.20 eV."]}, "run_times": {"this_property": ["Our DFT code, r²SCAN single point with density of states (18 atoms, 6×6×6 k-mesh, 11×11×11 k-mesh for the density of states, spin-polarised): 5.4 min on 16 vCPUs (Intel Xeon)."]}}